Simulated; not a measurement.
{"formula": "Cs9Tl4O3", "space_group": "I23", "property": "surface energy and work function", "of": {"face": "(1 0 0)", "termination": "2 Cs, with Cs2O at 1.56 Å beneath it as cut"}, "method": {"name": "r²SCAN on a slab", "program": "dft"}, "notes": ["The cut isn't flat, but goes round some atoms.", "The cut breaks 2.2 Cs–O (2.98 Å) and 2.2 Cs–Tl (4.04 Å) bonds per nm², for the two new faces together.", "The slab is bare and stoichiometric. A learned potential (PET-OMat) chose its cut and starting positions, from which r²SCAN relaxed it, with its middle held.", "The values leave out spin–orbit coupling.", "The remaining notes are on the crystal's structure and ground state.", "The ground state's band edges weren't searched for again with spin–orbit coupling, so its gap with that may be too wide. The ground state's two gaps alone don't show whether spin–orbit coupling has inverted the bands.", "r²SCAN can give a metal moments that are too large, or that the real one lacks, and can choose the wrong order."], "caution": "Some of these results are doubtful; see the notes after them.", "structure": {"cell": {"a": 13.523}, "sites": [["Cs", "12d", 0.365, 0, 0], ["Cs", "24f", 0.0465, 0.2849, 0.3302], ["Tl", "8c", 0.0876, 0.0876, 0.0876], ["Tl", "8c", 0.3644, 0.3644, 0.3644], ["O", "12e", 0.1683, 0.5, 0]], "relaxed_in": "r²SCAN", "starting_structure": "a measured one from the Crystallography Open Database", "slab": {"atoms": 64, "thickness_A": 13.5, "surface_cell": {"a": 13.52, "b": 13.52, "gamma": 90.0}}}, "values": {"surface_energy_J_per_m2": null, "work_function_eV": null}, "ground_state": {"method": "r²SCAN", "program": "dft", "energy_above_hull_meV_per_atom": 12, "magnetic_order": "ferromagnetic", "kind_of_order_is_decided_in_this_method": false}, "notes_on_the_results": {"notes": ["More than 3.5 Å below the face, neighbouring atoms move 0.6 Å against each other as the slab relaxes, so it may no longer be a piece of this crystal. So its figures are unreliable, and none is given as a value.", "The remaining notes are on the crystal's structure and ground state.", "The ground state's Fermi level lies about 0.5 eV below a gap of about 0.3 eV, with 4 holes between them for every 32 atoms.", "The moments vanish in a run with spin–orbit coupling, so the magnetic order that is given may exist only without it."], "on_the_method": {"known_error": "None applies, since it gives no value."}}, "run_times": {"this_property": ["The learned potential PET-OMat, first guess at the structure, which DFT may not use (32 atoms): 14 s on 4 vCPUs (AMD EPYC).", "The learned potential PET-OMat, screening and relaxations of candidate slabs, 4 runs: from 83 s (at most 96 atoms, 1 face) to 5.4 min (at most 96 atoms, 7 faces) on 16 vCPUs, summing to 13 min.", "r²SCAN relaxation in a fixed cell, 4 runs (64 atoms, spin-polarised, cell with vacuum): from 3.0 min (9 k-points, 6 steps) to 26 min (8 k-points, 13 steps) on 16 vCPUs, summing to 61 min.", "r²SCAN relaxation in a fixed cell, 2 runs (64 atoms, 16 k-points, spin-polarised, cell with vacuum): 12 min (9 steps) and 16 min (6 steps) on 32 vCPUs (Intel Xeon).", "r²SCAN single point, 9 runs (spin-polarised): from 3.0 min (32 atoms, 160 k-points) to 26 min (64 atoms, 25 k-points, cell with vacuum) on 16 vCPUs, summing to 83 min.", "r²SCAN single point with band energies (64 atoms, 15 k-points, bands at 10 k-points, spin-polarised, cell with vacuum): 42 min on 16 vCPUs (Intel Xeon).", "Together these used 68 vCPU-hours.", "These runs were for 6 cuts of its faces together."]}}